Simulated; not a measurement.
{"fragment": "Ta(CH3C(CH2)CH3)I4", "formula": "TaC4H8I4", "face": "Al₃Ta(110)", "about": "Part of a network of reactions for the thermal atomic layer deposition of Al3Ta on itself. The slab was cut from the crystal at rev-vdW-DF2's lattice (a = 3.846, c = 8.550 Å), and is 8.1 Å thick, with its lowest 57% of atoms held and Al outermost. In rev-vdW-DF2 it had the lowest surface energy of 23 endings of 9 low-index faces that aren't polar, each in its smallest cell, at chemical potentials midway between those of the film's equilibria with its two neighbouring solids. In rev-vdW-DF2's tests of this slab with Cl, CO and an adatom, a finer k-mesh than the energies' moved an energy of adsorption by up to 0.01 eV (0.7%), a wider cell (where the site was the same) by 0.01 eV (0.6%), and more held layers by 0.04 eV (2.3%), where the percentages are of those energies' mean size.", "method": "Plane-wave PAW DFT. rev-vdW-DF2 made the structures and vibrations, from starts that learned potentials proposed, and r²SCAN+rVV10, optB88-vdW and RPBE are single points on those structures. optB88-vdW is close kin to rev-vdW-DF2, so their agreement shows little, and RPBE has no dispersion, so it binds large fragments too weakly. A star marks what is adsorbed. Each fragment is alone in its cell on a clean face, where a film that grows is crowded and rough. Energies are electronic, with no zero-point energy unless they say so. The slab is Al66Ta18, with its lowest 48 atoms held, in a cell of 1.40 nm² by 27.5 Å, with a dipole correction. Its k-mesh is 2×2 shifted for structures and 3×3 for energies, which are extrapolated from a Gaussian smearing of 0.2 eV. Each energy had a search for lower electronic states. rev-vdW-DF2's also tested for a magnet, and the other methods have spin only where it found one. Free molecules and solids were relaxed in rev-vdW-DF2 too, in cells and meshes of their own, and each method has one cutoff for them and the slab. Atoms count as bonded within 1.22 times the sum of their covalent radii plus 0.1 Å, and hollows of different stacking aren't told apart. Wavenumbers are with the slab held still, so by the reduced mass the stretch of a bond to one of its atoms is too low, by up to about half where that atom is much the lighter.", "search": "The learned potential PET-MAD relaxed 112 starts, which were made by docking it at random sites. It then tried 96 changes to the lowest. Another learned potential relaxed 144 more starts. DFT relaxed 5 of the proposed structures.", "known_errors": ["Against 9 binding energies of H, O and small molecules on Ru, Rh and Ir, derived from measurements, the mean absolute error was 0.33 eV (29% of the mean size) in rev-vdW-DF2, 0.49 (43%) in r²SCAN+rVV10, 0.33 (29%) in optB88-vdW and 0.29 (25%) in RPBE. In rev-vdW-DF2, all of them were too strong. RPBE's error is mostly that of NH₃ and two alkanes, which it binds too weakly or not at all. In rev-vdW-DF2, 7 differences between them of over 0.2 eV (0.61 on average) were 25% off, and 100% had the right sign. So rev-vdW-DF2 missed our pass mark (0.2 eV and 25%, with differences under 50% off and 85% right in sign). Trends between faces are barely tested. No measured case had a halogen, a precursor or a large ligand, or was on Mo or a compound.", "In all 26 whole reactions that were checked against tabulated enthalpies (of metal halides, carbonyls and RuO₄), all four methods put the way from the gaseous precursor to the film too far uphill, by a mean 1.6 to 1.9 eV a molecule (47% to 57% of the mean size). Their spread doesn't show this error, and how it's shared among the steps is unknown.", "A random 75 early fragments were searched again, about three times as hard and from another seed. In rev-vdW-DF2 that found a state over 0.1 eV lower (3% of a mean formation energy) in 6 of them, by at most 0.8 eV. The larger ones among them had had about 50 to 65 starts on PET-MAD, where later ones have 112."], "first_starts_that_became_something_else_on_PET-MAD": {"Ta(CH3C(CH2)CH3)I3* + I*": 41, "Ta(CH3C(CH2)CH3)I2* + 2 I*": 7, "TaI4* + CH3C(CH2)CH3*": 1}, "formation_energy_eV": {"reaction": "Ta(solid) + 4 CH4(g) + 4 HI(g) → Ta(CH3C(CH2)CH3)I4* + 6 H2(g)", "rev-vdW-DF2": -1.78, "r²SCAN+rVV10": -1.77, "optB88-vdW": -2.09, "RPBE": 1.12, "range": "3.21 eV, 190% of their mean size (0.32 eV without RPBE)", "signs": "differ, but only by RPBE's"}, "in_rev-vdW-DF2": {"bonded": "Ta to 4 Al and 1 Ta; C to 1 Al (×2); I to 2 Al; I to 1 Al (×2)", "bonds_to_the_slab_Å": {"Ta1–Al(s)": [2.78, 3.07, 3.16, 3.39], "Ta1–Ta(s)": [2.92], "C2–Al(s)": [2.11], "C5–Al(s)": [2.05], "I14–Al(s)": [2.74, 3.04], "I15–Al(s)": [2.64], "I17–Al(s)": [2.67]}, "own_bonds_Å": {"Ta1–C2": 2.39, "Ta1–H4": 2.19, "C2–C5": 1.56, "C5–C6": 1.53, "C5–C10": 1.53, "Ta1–I14": 2.9, "Ta1–I15": 2.99, "Ta1–I16": 3.23, "Ta1–I17": 2.88}, "bader_charge_e": -2.51, "bader_charges_e": {"Ta1": 1.03, "C2": -0.79, "C5": -0.52, "C6": 0.01, "C10": 0.01, "I14": -0.56, "I15": -0.61, "I16": -0.51, "I17": -0.56}, "work_function_eV": {"clean": 4.01, "with_it": 5.06}, "d_band_centre_of_the_bonded_atoms_when_clean_eV": 0.47, "moment_of_the_cell_μB": 0.78, "largest_move_of_a_slab_atom_Å": 0.22, "poses_and_their_eV_above_it_on_the_structures_mesh": [["Ta to 4 Al and 1 Ta; C to 1 Al (×2); I to 2 Al; I to 1 Al (×2)", 0.0], ["I to 1 Al (×4)", 0.02], ["Ta to 1 Al; I to 1 Al (×2)", 0.14], ["Ta to 5 Al; C to 1 Al (×2); I to 2 Al; I to 1 Al (×2)", 0.17], ["Ta to 5 Al; C to 1 Al; C to 2 Al; I to 1 Al; I to 2 Al (×2)", 0.2]], "structure_Å": "Ta1 0.00 0.00 1.73; C2 -1.50 -1.81 2.14; H3 -1.00 -2.77 2.39; H4 -1.23 -1.21 3.07; C5 -3.05 -2.04 2.15; C6 -3.84 -0.98 2.93; H7 -4.88 -1.33 3.06; H8 -3.42 -0.81 3.94; H9 -3.90 -0.02 2.41; C10 -3.32 -3.41 2.79; H11 -4.39 -3.66 2.76; H12 -2.77 -4.22 2.27; H13 -3.00 -3.42 3.85; I14 -1.95 2.01 2.51; I15 1.96 2.02 2.72; I16 -0.21 0.10 4.95; I17 1.96 -1.86 2.73; Ta(s) 0.42 0.17 -1.15; Al(s) 1.83 -1.98 0.07; Al(s) -0.91 2.36 -0.01; Al(s) -0.97 -2.04 0.11; Al(s) 1.85 2.33 0.10; Al(s) -3.69 -2.02 0.21; Al(s) -3.66 2.31 0.01"}, "run_times": ["a search for a fragment's poses with the learned potential PET-MAD (101 atoms): 1,032 s on 16 vCPUs (AMD EPYC).", "relaxations with a learned potential, and not DFT (101 atoms): 42 s on one shared H100.", "rev-vdW-DF2 relaxation of a slab, 6 runs (84 to 101 atoms): 35 to 822 s each on 16 vCPUs (AMD EPYC, Intel Xeon).", "rev-vdW-DF2 single point on a slab, with a search for lower electronic states, 2 runs (84 atoms): 17 to 232 s each on 16 vCPUs (AMD EPYC).", "r²SCAN+rVV10 single point on a slab, with a search for lower electronic states (84 atoms): 101 s on 16 vCPUs (AMD EPYC).", "optB88-vdW single point on a slab, with a search for lower electronic states (84 atoms): 38 s on 16 vCPUs (AMD EPYC).", "RPBE single point on a slab, with a search for lower electronic states (84 atoms): 43 s on 16 vCPUs (AMD EPYC).", "rev-vdW-DF2 single point on a slab, with a search for lower electronic states, 2 runs (101 atoms): 302 to 335 s each on 32 vCPUs (Intel Xeon).", "rev-vdW-DF2 force constants of an adsorbate by finite differences in the DFT code, 3 runs (101 atoms): 1,097 to 3,197 s each on 16 vCPUs (AMD EPYC, Intel Xeon).", "r²SCAN+rVV10 single point on a slab, with a search for lower electronic states (101 atoms): 276 s on 32 vCPUs (Intel Xeon).", "optB88-vdW single point on a slab, with a search for lower electronic states (101 atoms): 246 s on 32 vCPUs (Intel Xeon).", "RPBE single point on a slab, with a search for lower electronic states (101 atoms): 222 s on 32 vCPUs (Intel Xeon)."]}